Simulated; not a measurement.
{"formula": "La3BeAlS7", "space_group": "P6_3", "property": "surface energy and band edges", "of": {"face": "(1 1 -2 1)", "terminations": ["La, with S at 0.30 Å and 2 S at 0.89 Å beneath it as cut", "S, with LaBeS2 at 0.95 Å beneath it as cut"]}, "method": {"name": "r²SCAN on a slab", "program": "dft"}, "notes": ["The cut isn't flat, but goes round some atoms.", "The slab's two sides differ, so its energy and stress are their means, and any pair of numbers is in the order of the terminations.", "The slab is bare and stoichiometric. A learned potential (PET-OMat) chose its cut.", "The remaining notes are on the crystal's structure and ground state.", "The gap in r²SCAN is typically 20 to 30% too narrow, by our tests."], "caution": "Some of these results are doubtful; see the notes after them.", "structure": {"cell": {"a": 10.198, "c": 5.989}, "sites": [["La", "6c", 0.1411, 0.3916, 0], ["Be", "2b", "1/3", "2/3", 0.4126], ["Al", "2a", 0, 0, 0.2956], ["S", "2b", "1/3", "2/3", 0.7633], ["S", "6c", 0.0785, 0.2153, 0.5527], ["S", "6c", 0.1125, 0.5925, 0.2845]], "relaxed_in": "r²SCAN", "starting_structure": "a calculated one from the Materials Project", "slab": {"atoms": 120, "thickness_A": 19.4, "surface_cell": {"a": 11.83, "b": 11.83, "gamma": 96.6}}}, "values": {"mean_surface_energy_J_per_m2": null, "ionisation_energy_eV": null, "electron_affinity_eV": null}, "ground_state": {"method": "r²SCAN", "program": "dft", "energy_above_hull_meV_per_atom": 66, "magnetic_order": "none"}, "notes_on_the_results": {"notes": ["As cut, the slab has an electric field inside, from a polar cut or from charge that passes between its sides, and it wasn't relaxed. Another termination of this face needn't have one. Such a field tilts a slab's levels, and makes its energy depend on its thickness. So its figures are unreliable, and none is given as a value.", "The cut breaks 12.2 La–S (2.79 to 3.67 Å), 2.2 Al–S (2.41 to 2.46 Å) and 1.4 Be–S (2.10 to 2.13 Å) bonds per nm², for the two new faces together.", "The remaining notes are on the crystal's structure and ground state.", "The crystal lies 66 meV per atom above another structure of this formula, one from the Materials Project in space group P6_3 too but with its atoms arranged differently."], "on_the_method": {"known_error": "None applies, since it gives no value."}}, "run_times": {"this_property": ["The learned potential PET-OMat, first guess at the structure, which DFT may not use (24 atoms): 8 s on 4 vCPUs (Intel Xeon).", "The learned potential PET-OMat, screening and relaxations of candidate slabs, 6 runs: from 1.7 min (at most 128 atoms, 1 face) to 5.7 min (at most 128 atoms, 13 faces) on 16 vCPUs, summing to 15 min.", "r²SCAN single point, 19 runs: from 10 s (24 atoms, 36 k-points) to 18 min (120 atoms, 30 k-points, cell with vacuum) on 16 vCPUs, summing to 71 min.", "r²SCAN single point (24 atoms, 20 k-points): 38 s on 4 vCPUs (Intel Xeon).", "r²SCAN single point, 3 runs (24 atoms): from 22 s (20 k-points) to 56 s (28 k-points) on 4 vCPUs (Intel Xeon), summing to 1.8 min.", "r²SCAN single point (48 atoms, 8 k-points, cell with vacuum): 18 s on 16 vCPUs (AMD EPYC).", "r²SCAN relaxation in a fixed cell (48 atoms, 6 k-points, cell with vacuum, 5 steps): 1.9 min on 4 vCPUs (Intel Xeon 6975P-C).", "r²SCAN relaxation in a fixed cell (72 atoms, 6 k-points, cell with vacuum, 7 steps): 31 s on 16 vCPUs (AMD EPYC).", "r²SCAN single point with band energies (72 atoms, 8 k-points, bands at 18 k-points, cell with vacuum): 2.4 min on 16 vCPUs (Intel Xeon).", "r²SCAN single point with band energies, 2 runs (24 atoms, bands at 1 k-point): 18 s (36 k-points) and 24 s (16 k-points) on 4 vCPUs.", "HSE06 single point with band energies (24 atoms, 36 k-points, bands at 2 k-points): 28 s on 32 vCPUs (AMD EPYC).", "HSE06 single point (48 atoms, 6 k-points, cell with vacuum): 2.3 min on 16 vCPUs (Intel Xeon).", "Together these used 25 vCPU-hours.", "These runs were for 7 cuts of its faces together."]}}